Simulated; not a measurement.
{"formula": "ZrTi2O6", "space_group": "Cm", "property": "Bader charges", "method": {"name": "r²SCAN, with Bader's analysis of the density", "program": "our DFT code", "known_error": "In our tests on over 100 crystals, our DFT code's and VASP's mean charges of an element differed by 0.01 e in the median, and by about 0.3 e at most, in perchlorates, where our DFT code's match a calculation with all the electrons."}, "notes": ["A Bader charge is not an oxidation state: in a salt it's usually smaller, and in an alloy it also counts how the atoms share the space.", "Our own script averages the atoms' charges, and gives any maximum of the density on a bond between two like atoms of a non-metal or metalloid to those atoms.", "The remaining notes are on the crystal's structure and ground state.", "In a wide-gap oxide of Ti, V, Nb, Ta, Mo or W, the gap in r²SCAN is typically 0 to 15% below the measured edge of absorption, by our tests."], "values": {"mean_charges_e": {"Zr": 2.74, "Ti": 2.34, "O": -1.24}, "mean_basin_volumes_Å3": {"Zr": 10.4, "Ti": 6.9, "O": 13.3}}, "structure": {"cell": {"a": 9.819, "b": 3.653, "c": 6.625, "beta": 118.86}, "sites": [["Zr", "2a", 0, 0, 0], ["Ti", "2a", 0.1547, 0, 0.6007], ["Ti", "2a", 0.7991, 0, 0.3573], ["O", "2a", 0.2382, 0, 0.3471], ["O", "2a", 0.3344, 0, 0.8723], ["O", "2a", 0.6215, 0, 0.0568], ["O", "2a", 0.6812, 0, 0.5496], ["O", "2a", 0.9464, 0, 0.2632], ["O", "2a", 0.9913, 0, 0.6725]], "relaxed_in": "r²SCAN", "starting_structure": "a calculated one from the Alexandria database"}, "ground_state": {"method": "r²SCAN", "program": "our DFT code", "energy_above_hull_meV_per_atom": 45, "magnetic_order": "none"}, "notes_on_the_results": {"notes": ["The remaining notes are on the crystal's structure and ground state.", "Another structure of this formula, one from the Materials Project in space group P1, lies 12 meV per atom below the crystal."]}, "run_times": {"this_property": ["Our DFT code, r²SCAN single point with Bader charges (9 atoms, 400 k-points): 23 s on 4 vCPUs (AMD EPYC)."]}}